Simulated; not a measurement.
{"formula": "GdMoO4", "space_group": "I4_1/amd", "property": "refractive index and optical absorption", "method": {"name": "r²SCAN+U by independent particles, moved to HSE06's gap, without excitons, local fields, phonons or spin–orbit coupling", "program": "dft", "known_error": "We have no test on magnets, and in our tests on 54 other crystals with direct gaps over 1.2 eV, it missed the refractive index measured below the gap by 3% on average."}, "notes": ["In a magnet one shift for all transitions is crude, and those within an ion's own shell, which colour many such crystals, are missing. r²SCAN+U misplaces the f levels of Gd, so the transitions from or to them are unreliable.", "The onsets share the error of HSE06's gap. In our one test on a magnet of a 4d or 5d metal HSE06's gap was about 2 eV wider than the measured one, and in 44 magnetic insulators of 3d metals it missed by 0.7 eV on average.", "The remaining notes are on the crystal's structure and ground state.", "The gap in r²SCAN+U may be too narrow, but a U on Mo or W can also open a gap in a crystal that is really a metal.", "r²SCAN+U can choose the wrong magnetic order, or give one to a crystal that really has none."], "caution": "Some of these results are doubtful; see the notes after them.", "structure": {"origin_choice": 2, "cell": {"a": 7.276, "c": 6.691}, "sites": [["Gd", "4a", 0, 0.75, 0.125], ["Mo", "4b", 0, 0.25, 0.375], ["O", "16h", 0, 0.0654, 0.189]], "relaxed_in": "r²SCAN+U (U = 2.7 eV on Mo)", "starting_structure": "a guess, made by putting other elements into another crystal's structure, and relaxing or resizing it with learned potentials"}, "values": {"refractive_index_at_long_wavelengths": 2.1, "electronic_permittivity": 4.4, "refractive_index_at_589_nm": 2.18, "refractive_index_at_589_nm_by_polarisation": {"across c": 2.12, "along c": 2.3}, "birefringence_at_long_wavelengths": 0.178, "birefringence_at_589_nm": 0.179, "abbe_number": null, "onset_of_direct_absorption_at_1_per_μm_eV": 2.84, "onset_above_band_gap_eV": 1.41, "onset_of_direct_absorption_at_10_per_μm_eV": 3.02, "direct_absorption_at_589_nm_per_μm": 0.061, "efficiency_of_an_ideal_solar_cell_0.5_μm_thick_by_direct_absorption_percent": 5.2}, "ground_state": {"method": "r²SCAN+U", "program": "dft", "energy_above_hull_meV_per_atom": 116, "magnetic_order": "antiferromagnetic"}, "notes_on_the_results": {"notes": ["Every transition is moved up by 0.56 eV, which makes the least direct gap 1.49 eV, as in HSE06. The band gap in HSE06 is 1.43 eV, and without phonons nothing is absorbed between the two.", "The transition across r²SCAN+U's least direct gap is forbidden or nearly so: its Kane energy 2|p|²/m is under 0.01 eV. No transition at that point up to 3.0 eV higher has a mean Kane energy of 1 eV.", "Direct absorption that is under 1 per μm, but can still matter in a thick piece, begins at the least direct gap of 1.49 eV.", "Some polarisation reaches 1 per μm at 2.77 eV, and at 2.94 eV all of them do, a spread of 0.16 eV. By axis, it is first reached at 2.79 eV across c and 2.94 eV along c.", "Up to 8 eV, the mean ε₂, smoothed, has peaks of 1.2 at 3.1 eV, 0.56 at 4.0 eV, 5.2 at 6.4 eV and 5.8 at 7.3 eV.", "Light of 589 nm lies above the direct gap, so the index there is the real part of a complex one, which we haven't tested and which can change fast with the wavelength. The mean index rises by 0.0894 from 656 to 486 nm, for an Abbe number of 13.2, which doesn't count, since the crystal absorbs at or near those wavelengths.", "Sunlight (AM1.5G) offers 31.4 mA/cm² above the band gap of 1.43 eV, of which a film 500 nm thick on a mirror, with no reflection at its front, absorbs 5.1 by direct transitions. With only the radiative loss of a perfect absorber with that gap, a film's efficiency would be 5.2%.", "The order of its spins splits polarisations that the given structure makes alike, so the spread of the onsets is unsure, and the birefringence may owe something to that order.", "HSE06 can hold up moments and open a false gap in a compound of a 4d or 5d metal that is really a metal, as many ruthenates and molybdates are."]}, "run_times": {"this_property": ["HSE06 single point with band energies (24 atoms, 3×3×3 k-mesh, bands at 8 k-points, spin-polarised): 65 s on 16 vCPUs (Intel Xeon).", "r²SCAN+U single point with independent-particle optics, 2 runs (24 atoms, 108 k-points, spin-polarised): 39 s (1 k-point for the optics, 100 empty bands) and 22 min (143 empty bands) on 16 vCPUs (AMD EPYC).", "Together these used 6.2 vCPU-hours."]}}